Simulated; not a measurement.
{"formula": "ZnSe", "space_group": "P6_3mc", "property": "a calculation that gave no result", "of": {"calculation": "a search for hops corrected by DFT", "settings": {"ion": "Se", "by": "vacancy", "directions": 1}}, "method": {"name": "a search for hops corrected by DFT, for the crystal as relaxed in r²SCAN", "program": "UPET 0.3.1, and the DFT code"}, "notes": ["The remaining notes are on the crystal's structure and ground state.", "The gap in r²SCAN is typically 20 to 30% too narrow, by our tests."], "structure": {"cell": {"a": 4, "c": 6.57}, "sites": [["Zn", "2b", "1/3", "2/3", 0], ["Se", "2b", "1/3", "2/3", 0.374]], "relaxed_in": "r²SCAN", "starting_structure": "a measured one from the Crystallography Open Database"}, "ground_state": {"method": "r²SCAN", "program": "dft", "energy_above_hull_meV_per_atom": 0, "magnetic_order": "none"}, "notes_on_the_results": {"notes": ["No barrier is given for Se by vacancies, since DFT moves the vacancy's atoms so far from the learned potential's places that it may be another one. The search ran in the learned potential PET-OMat, in a supercell of 48 atoms that repeats every 10.4 Å, with the crystal's lattice held. The vacancy is made by removing Se²⁻, against a uniform background charge. Energies are counted from the vacancy's lowest form, and the potential's values, in the same supercell, are in brackets. Those values and all of the potential's other figures below come from structures that the potential relaxed and DFT didn't. The hop calculated in r²SCAN is one of 4.00 Å along a, with its saddle at 2.03 eV (2.12). DFT's steps broke off before they had settled the saddle at 2.03 eV, so that energy is only the last step's, and is no result. The potential's own energies, on structures that it relaxed and DFT didn't, give 2.12 eV in this supercell. Taken as they stand, DFT's give a path in the ab plane at 2.03 eV. That figure comes from a run that broke down, so it is no result. Within one search, any second potential only recalculates the energies, with no atom moved, and its figures aren't given here."]}, "run_times": {"this_calculation": ["The learned potential PET-MAD, relaxations and nudged elastic bands for a vacancy's hops, then single points of the smaller cell in PET-OMat (47 atoms, minima and saddles relaxed again with 191 atoms): 1.8 min on 16 vCPUs (AMD EPYC).", "The learned potential PET-OMat, relaxations and nudged elastic bands for a vacancy's hops, then single points of the smaller cell in PET-MAD (47 atoms, at least 3 paths, minima and saddles relaxed again with 191 atoms): 9.3 min on 16 vCPUs (AMD EPYC).", "The learned potential PET-OMat, finite-difference Hessian to precondition DFT's steps, 2 runs (47 atoms): 18 to 19 s each on 4 vCPUs (Intel Xeon).", "r²SCAN single point, 22 runs (47 atoms, 1 k-point, charged cell): 18 to 28 s each on 4 vCPUs (AMD EPYC), summing to 8.6 min.", "Together these used 3.6 vCPU-hours."]}}